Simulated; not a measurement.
{"material": "amorphous Si₈₇P₁₃ oxide", "family": "silicate glasses and oxynitrides", "design": {"base": "Si", "second": "P", "second_percent": 13, "third": null, "third_percent": 0, "fourth": null, "fourth_percent": 0, "nitrogen": 0}, "nominal_atomic_percent": {"O": 67.37, "P": 4.24, "Si": 28.38}, "method": "One cell of this glass, which learned potentials quenched from the melt and DFT then relaxed. One cell's values scatter about the glass's. Springs kept the hot anions from pairing. So fast a quench leaves more disorder than a real glass has, and the composition may really crystallise or unmix. VASP then calculated the cells in r²SCAN+rVV10 at one k-point, without spin. A cell counts as relaxed if no force is over 0.15 eV/Å. A learned potential proposes how the ions follow a strain or a field, and directions in which it slides are pinned. That can leave one cell's modulus a fifth too high. The moduli are Voigt's averages, an upper bound. Neighbours are counted within 1.32 times the cation's usual distance to its three nearest anions, and their means are over the cations. The mean bond length averages each kind of bond's median. The formation energy is from the elements' crystals and molecules, whose runs had their own cutoff and k-meshes, with no correction. The electrons' responses are plain r²SCAN's. The spectrum is of independent electrons on a finer mesh, with the empty bands raised by HSE06's shift. Tauc's line is fitted where α is 30,000 to 200,000 per cm, and no gap is given where it ends well below the cells' lowest transitions. The index is at 633 nm, from ε∞ in a finite field, with that spectrum's dispersion.", "check_against_measurements": {"summary": "Against measurements on dense films and bulk glasses of oxides and oxynitrides, this method's mean error, and its root-mean-square error in a change, were: density 1% low and 5% (45 cases); Young's modulus 18% low and 21% (29 cases); index 1% high and 3% (34 cases); dielectric constant κ 3% low and 37% (76 cases); Tauc gap 13% low and 23% (31 cases, and 1 with no value). Over amorphous materials of all sorts, they were 1% high and 2% for 50 bond lengths, and 1% high and 13% for 53 coordination numbers. No formation energy or thermal conductivity was compared.", "properties": {"density": {"bar": "met", "least_change_taken_as_resolved": "12%"}, "Young's modulus": {"bar": "missed, with an error in a change of 21% (23% among films), against a bar of 11% and 64% for predicting no change", "least_change_taken_as_resolved": "26%"}, "refractive index": {"bar": "missed, with an error in a change of 4.1% among films, against a bar of 3.5% and 19% for predicting no change", "least_change_taken_as_resolved": "7%"}, "dielectric constant κ": {"bar": "missed, with an error in a change of 37% (45% among films), against a bar of 15% and 90% for predicting no change", "least_change_taken_as_resolved": "57%"}, "Tauc gap": {"bar": "missed, with an error in a change of 23%, against a bar of 9% and 39% for predicting no change", "least_change_taken_as_resolved": "26%"}, "mean bond length": {"bar": "missed, with an error in a change of 2.7% among films, against a bar of 2% and 22% for predicting no change", "least_change_taken_as_resolved": "4%"}, "mean coordination number": {"bar": "missed, with an error in a change of 13% (15% among films), against a bar of 10% and 69% for predicting no change", "least_change_taken_as_resolved": "17%"}}}, "atoms_in_the_cell": {"O": 66, "P": 4, "Si": 28}, "density_g_per_cm3": 2.096, "youngs_modulus_gpa": 51.274, "mean_coordination": 4.0, "mean_bond_length_angstrom": 1.613, "formation_energy_ev_per_atom": -2.81, "static_dielectric_constant": 3.639, "refractive_index": 1.44, "tauc_gap_ev": 7.592, "bulk_modulus_gpa": 30.084, "shear_modulus_gpa": 21.084, "electronic_dielectric_constant": 2.052, "hse06_gap_between_levels_at_gamma_ev": 4.578, "failures": [], "structure_from_the_learned_potential": {"cubic_cell_side_angstrom": 11.626, "positions_angstrom": {"O": [[2.753, 0.161, 5.708], [9.974, 3.83, 9.588], [2.792, 9.83, 3.88], [8.217, 1.874, 11.496], [2.386, 2.229, 3.091], [4.65, 0.952, 3.246], [3.873, 11.481, 8.137], [4.88, 5.624, 0.854], [4.493, 3.248, 2.012], [4.055, 7.587, 3.579], [9.02, 7.048, 5.952], [5.788, 5.597, 3.266], [10.129, 8.516, 4.297], [6.458, 7.582, 1.831], [10.994, 3.142, 0.308], [10.826, 9.621, 7.651], [5.177, 10.026, 2.833], [9.231, 6.56, 2.521], [6.44, 11.317, 4.677], [2.879, 4.127, 9.277], [9.115, 1.698, 2.284], [10.819, 0.28, 6.254], [10.774, 6.041, 4.427], [11.515, 5.299, 2.145], [10.018, 7.305, 8.414], [9.902, 5.535, 11.556], [6.347, 0.745, 8.089], [8.236, 7.519, 11.585], [2.693, 4.308, 0.321], [9.429, 1.995, 4.779], [1.024, 0.075, 3.626], [1.218, 11.409, 7.828], [6.883, 0.361, 2.031], [7.837, 2.863, 8.43], [0.847, 10.018, 5.631], [7.416, 7.578, 7.951], [8.462, 9.293, 2.255], [8.902, 11.325, 0.348], [6.738, 9.812, 7.047], [4.369, 3.843, 7.161], [4.248, 5.463, 5.319], [0.624, 4.873, 10.423], [4.52, 2.116, 9.297], [11.447, 7.519, 6.243], [5.498, 11.331, 10.277], [11.468, 2.416, 3.256], [2.555, 2.045, 7.563], [5.619, 8.891, 9.212], [8.758, 0.565, 9.233], [9.2, 10.965, 4.362], [8.341, 0.715, 6.65], [0.823, 1.083, 1.219], [7.785, 5.182, 10.106], [3.187, 5.285, 2.835], [1.109, 7.885, 8.629], [8.575, 5.178, 7.684], [7.715, 9.781, 9.353], [1.488, 2.37, 10.634], [10.853, 0.908, 10.693], [4.964, 9.236, 5.316], [6.695, 9.556, 0.22], [9.514, 4.187, 3.281], [7.564, 8.973, 4.715], [4.219, 3.044, 4.77], [6.393, 4.037, 5.68], [7.423, 5.224, 1.037]], "P": [[10.267, 5.555, 2.862], [6.898, 8.961, 8.308], [4.941, 4.08, 5.725], [10.372, 7.28, 5.205]], "Si": [[6.2, 5.983, 1.75], [9.438, 0.555, 5.474], [2.591, 0.446, 7.309], [10.794, 4.385, 10.904], [1.019, 1.451, 2.786], [1.935, 3.951, 10.576], [3.569, 3.042, 8.329], [5.82, 11.503, 3.154], [9.886, 2.62, 3.365], [6.431, 9.868, 5.416], [8.344, 5.877, 11.499], [0.251, 1.837, 11.54], [9.243, 0.774, 10.744], [3.959, 2.399, 3.283], [8.518, 4.22, 8.996], [1.862, 10.848, 4.699], [11.413, 8.076, 7.9], [7.864, 1.281, 8.08], [5.029, 0.616, 8.976], [6.34, 9.965, 10.369], [4.23, 9.146, 3.856], [8.192, 0.92, 1.244], [8.848, 9.453, 3.835], [4.295, 6.01, 3.775], [8.817, 6.733, 7.545], [3.761, 4.611, 1.455], [7.588, 8.474, 1.119], [0.084, 10.721, 6.892]]}}, "structure_relaxed_by_dft": {"cubic_cell_side_angstrom": 11.591, "positions_angstrom": {"O": [[2.757, 0.119, 5.702], [9.931, 3.821, 9.545], [2.773, 9.758, 3.873], [8.171, 1.865, 11.446], [2.378, 2.283, 3.116], [4.587, 0.902, 3.201], [3.838, 11.427, 8.149], [4.885, 5.602, 0.848], [4.498, 3.207, 1.97], [4.061, 7.527, 3.585], [8.988, 7.028, 5.931], [5.783, 5.525, 3.264], [10.103, 8.5, 4.297], [6.458, 7.54, 1.867], [10.973, 3.164, 0.292], [10.736, 9.593, 7.588], [5.174, 9.96, 2.837], [9.222, 6.57, 2.493], [6.4, 11.296, 4.679], [2.883, 4.143, 9.207], [9.098, 1.69, 2.255], [10.77, 0.323, 6.24], [10.733, 6.032, 4.403], [11.496, 5.304, 2.13], [9.992, 7.27, 8.389], [9.882, 5.557, 11.486], [6.305, 0.717, 8.085], [8.189, 7.51, 11.545], [2.692, 4.29, 0.298], [9.367, 2.025, 4.758], [1.059, 0.089, 3.596], [1.189, 11.369, 7.805], [6.859, 0.359, 2.035], [7.773, 2.85, 8.416], [0.798, 10.004, 5.591], [7.406, 7.569, 7.952], [8.437, 9.281, 2.261], [8.869, 11.28, 0.335], [6.711, 9.781, 7.056], [4.417, 3.766, 7.13], [4.259, 5.398, 5.316], [0.629, 4.884, 10.354], [4.489, 2.107, 9.301], [11.413, 7.485, 6.23], [5.466, 11.3, 10.288], [11.424, 2.411, 3.256], [2.548, 2.029, 7.533], [5.596, 8.848, 9.214], [8.74, 0.559, 9.183], [9.176, 10.957, 4.343], [8.278, 0.714, 6.615], [0.856, 1.131, 1.208], [7.743, 5.173, 10.071], [3.191, 5.226, 2.826], [1.114, 7.931, 8.6], [8.536, 5.157, 7.649], [7.682, 9.761, 9.361], [1.483, 2.382, 10.554], [10.82, 0.917, 10.666], [4.941, 9.197, 5.323], [6.648, 9.529, 0.261], [9.483, 4.197, 3.23], [7.551, 8.963, 4.729], [4.311, 2.999, 4.736], [6.442, 4.032, 5.684], [7.429, 5.196, 1.04]], "P": [[10.246, 5.557, 2.838], [6.873, 8.94, 8.315], [4.992, 4.037, 5.71], [10.34, 7.263, 5.194]], "Si": [[6.202, 5.946, 1.758], [9.391, 0.583, 5.454], [2.574, 0.424, 7.297], [10.764, 4.397, 10.843], [1.033, 1.478, 2.782], [1.942, 3.962, 10.506], [3.57, 3.023, 8.295], [5.789, 11.45, 3.146], [9.843, 2.627, 3.34], [6.402, 9.847, 5.428], [8.317, 5.873, 11.454], [0.26, 1.853, 11.488], [9.211, 0.767, 10.698], [3.965, 2.379, 3.259], [8.466, 4.203, 8.961], [1.856, 10.799, 4.677], [11.373, 8.07, 7.883], [7.815, 1.271, 8.051], [4.992, 0.603, 8.984], [6.298, 9.929, 10.374], [4.219, 9.087, 3.857], [8.157, 0.91, 1.231], [8.824, 9.443, 3.835], [4.292, 5.954, 3.776], [8.783, 6.712, 7.524], [3.765, 4.58, 1.431], [7.561, 8.452, 1.137], [0.048, 10.702, 6.863]]}}, "run_times": ["melt and quench on the learned potential PET-MAD-S 1.6 (with VASP's single points, to correct its pressure), 5 runs (98 atoms): 4,792 to 5,296 s each on 4 vCPUs (AMD EPYC).", "r²SCAN+rVV10 relaxation in VASP, 6 runs (98 atoms): 264 to 710 s each on 16 vCPUs (AMD EPYC, Intel Xeon).", "r²SCAN response to a field in VASP, 4 runs (98 atoms): 665 to 1,193 s each on 16 vCPUs (AMD EPYC, Intel Xeon).", "r²SCAN response to a field in VASP (again, by damped steps, as the Born charges had missed their sum rule), 2 runs (98 atoms): 2,846 to 2,872 s each on 16 vCPUs (AMD EPYC).", "r²SCAN+rVV10 force constants in VASP, 4 runs (98 atoms): 394 to 978 s each on 16 vCPUs (AMD EPYC, Intel Xeon).", "r²SCAN+rVV10 elastic constants in VASP, 6 runs (98 atoms): 728 to 1,284 s each on 16 vCPUs (AMD EPYC, Intel Xeon).", "HSE06 levels in VASP, 4 runs (98 atoms): 125 to 171 s each on 16 vCPUs (AMD EPYC, Intel Xeon).", "r²SCAN optical spectrum in VASP, 4 runs (98 atoms): 381 to 1,085 s each on 16 vCPUs (AMD EPYC).", "melt and quench on the learned potential PET-MAD-S 1.6 (98 atoms): 2,750 s on 4 vCPUs (Intel Xeon)."]}